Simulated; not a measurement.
{"series": "XPS lines: O in place of N, in a stack of monoclinic HfO₂(010) between TiN(001) electrodes with 7.5 more O per nm², by its depth", "what_changes": "its depth. The atom with the hole differs too, as each member says", "about": "These values are gathered from the members' own records, and the series may have further members that aren't given here. A pair of members is compared in the methods that have both. The methods disagree on it if two put it in opposite orders, each by more than any stated margin, and it's otherwise too close to tell if one is within that margin. Signs are counted likewise. A percentage is null where the mean size is within the margin. Agreement between methods doesn't show that they're right.", "quantities": [{"quantity": "the change that the defect makes in an atom's N 1s binding energy, in eV", "methods_and_checks": ["XPS binding energies by ΔSCF in VASP 6.6.1, with plane waves to 420 eV and PAW potentials, in the meta-GGA r²SCAN, the meta-GGA LAK and the GGA PBEsol, each self-consistent. A binding energy is the total energy with one core electron taken from one atom, less the ground state's, with the atoms held. The valence electrons relax about the hole. The hole is spherical and has no spin, and the other core electrons are frozen, so there are no multiplets, spin–orbit splittings, satellites or widths. The structures were relaxed beforehand in our DFT code's r²SCAN. The runs have the one k-point (¼, ¼, 0), 0.2 eV of Gaussian smearing and no spin. The electron goes to the Fermi level, so the cell stays neutral. The hole's periodic images are removed by this study's own model of a Gaussian charge between grounded plates, with the oxide's calculated optical permittivity. The metal's electrons screen the hole, partly on its own atom, whose gain is counted in the bands within about 1 eV of the Fermi level. Holes are made only in the metal and within about 5.5 Å of it, since in so small a cell a further one and its images can pull the oxide's conduction band down to the Fermi level. The defect has the lowest form that a search found near its site, from starts that were built by rule or proposed by learned potentials. It's named as it was built, and its bonds show what it became. Only a few of the added and near atoms have a hole. Most near ones were picked for a bond to an added atom or for the largest change of their potential in our DFT code, so they aren't typical. The Fermi level sets its charge. Its own images are removed by that model too, with the static permittivity and a charge that is fitted to the far atoms' levels. Each binding energy is calculated as a difference from the same line in a gas, and put on an absolute scale by the measured N 1s at 405.56 eV in NH₃ (as given in Huang, J. Chem. Theory Comput., 20, 7990, 2024). A shift uses no measured value. Against measurements, this study's HSE06 values (r²SCAN's at metals) were off on average by 0.32 eV (28.4%) in 55 shifts of atoms at interfaces or defects (with the right sign in 50 of the 51 of 0.3 eV or more), 0.33 eV (12.1%) in 16 shifts between layers (with the right sign in 16 of the 16 of 0.3 eV or more) and 0.42 eV (42% of a typical shift of 1 eV) in 38 lines counted from another element's or from a metal's Fermi level. Our marks are 25% with nine right signs in ten for each of the first two groups, and 0.5 eV for the third. By those, the first misses. Without GeO₂'s values, whose miss led us to change Ge's PAW file, the first group was 0.29 eV (26.6%) off, and the first misses. 49 more measured values have no calculated one. A measured peak's assignment to a bonding is itself often inferred, and some were measured on another shell, as Ga's and Ge's 3d. As a test of the frozen core, HSE06's shifts between gas molecules were set against all-electron ΔSCF in PySCF: N 1s was, on average over 5 shifts, 0.07 eV (2%) off. Each value is one atom's, in one small model, and atoms of one bonding differ by a few tenths of an eV in a glass. The core is frozen but for the hole."], "members": [{"member": "O in place of N (built at N52), 4.4 Å into the electrode from the electrode's outer plane at interface 1: N51, 2.9 Å from the defect's centre, with bonds to six Ti", "r²SCAN": -0.12, "LAK": -0.12, "PBEsol": -0.11}, {"member": "O in place of N (built at N106), 0.3 Å into the electrode from the electrode's outer plane at interface 1: N99, 2.9 Å from the defect's centre, with bonds to five Ti", "r²SCAN": 0.21, "LAK": 0.21, "PBEsol": 0.22}], "agreement": {"margin": 0.1, "all methods": {"on_each_member's_sign": {"agree": 2, "disagree": 0}, "on_each_pair's_order": {"agree": 1, "disagree": 0}}, "LAK against r²SCAN": {"on_each_member's_sign": {"agree": 2, "disagree": 0}, "on_each_pair's_order": {"agree": 1, "disagree": 0}, "mean_difference": 0.0, "mean_absolute_difference_as_percent_of_the_mean_size": 0.0, "mean_absolute_difference_in_changes_between_members_as_percent_of_their_mean_size": 0.0}, "PBEsol against r²SCAN": {"on_each_member's_sign": {"agree": 2, "disagree": 0}, "on_each_pair's_order": {"agree": 1, "disagree": 0}, "mean_difference": 0.01, "mean_absolute_difference_as_percent_of_the_mean_size": 6.1, "mean_absolute_difference_in_changes_between_members_as_percent_of_their_mean_size": 0.0}}}, {"quantity": "the added atom's O 1s binding energy from the Fermi level, in eV", "methods_and_checks": ["XPS binding energies by ΔSCF in VASP 6.6.1, with plane waves to 420 eV and PAW potentials, in the meta-GGA r²SCAN, the meta-GGA LAK and the GGA PBEsol, each self-consistent. A binding energy is the total energy with one core electron taken from one atom, less the ground state's, with the atoms held. The valence electrons relax about the hole. The hole is spherical and has no spin, and the other core electrons are frozen, so there are no multiplets, spin–orbit splittings, satellites or widths. The structures were relaxed beforehand in our DFT code's r²SCAN. The runs have the one k-point (¼, ¼, 0), 0.2 eV of Gaussian smearing and no spin. The electron goes to the Fermi level, so the cell stays neutral. The hole's periodic images are removed by this study's own model of a Gaussian charge between grounded plates, with the oxide's calculated optical permittivity. The metal's electrons screen the hole, partly on its own atom, whose gain is counted in the bands within about 1 eV of the Fermi level. Holes are made only in the metal and within about 5.5 Å of it, since in so small a cell a further one and its images can pull the oxide's conduction band down to the Fermi level. The defect has the lowest form that a search found near its site, from starts that were built by rule or proposed by learned potentials. It's named as it was built, and its bonds show what it became. Only a few of the added and near atoms have a hole. Most near ones were picked for a bond to an added atom or for the largest change of their potential in our DFT code, so they aren't typical. The Fermi level sets its charge. Its own images are removed by that model too, with the static permittivity and a charge that is fitted to the far atoms' levels. Each binding energy is calculated as a difference from the same line in a gas, and put on an absolute scale by the measured O 1s at 539.9 eV in H₂O (as given in Huang, J. Chem. Theory Comput., 20, 7990, 2024). A shift uses no measured value. Against measurements, this study's HSE06 values (r²SCAN's at metals) were off on average by 0.32 eV (28.4%) in 55 shifts of atoms at interfaces or defects (with the right sign in 50 of the 51 of 0.3 eV or more), 0.33 eV (12.1%) in 16 shifts between layers (with the right sign in 16 of the 16 of 0.3 eV or more) and 0.42 eV (42% of a typical shift of 1 eV) in 38 lines counted from another element's or from a metal's Fermi level. Our marks are 25% with nine right signs in ten for each of the first two groups, and 0.5 eV for the third. By those, the first misses. Without GeO₂'s values, whose miss led us to change Ge's PAW file, the first group was 0.29 eV (26.6%) off, and the first misses. 49 more measured values have no calculated one. A measured peak's assignment to a bonding is itself often inferred, and some were measured on another shell, as Ga's and Ge's 3d. Of the shifts in the first two groups, O's 12 were 0.50 eV (32.1%) off. As a test of the frozen core, HSE06's shifts between gas molecules were set against all-electron ΔSCF in PySCF: O 1s was, on average over 15 shifts, 0.02 eV (1%) off. Each value is one atom's, in one small model, and atoms of one bonding differ by a few tenths of an eV in a glass. The core is frozen but for the hole."], "members": [{"member": "O in place of N (built at N52), 4.4 Å into the electrode from the electrode's outer plane at interface 1: O305, added, with bonds to six Ti", "r²SCAN": 530.84, "LAK": 530.85, "PBEsol": 530.9}, {"member": "O in place of N (built at N106), 0.3 Å into the electrode from the electrode's outer plane at interface 1: O305, added, with bonds to four Ti", "r²SCAN": 530.19, "LAK": 530.2, "PBEsol": 530.28}], "agreement": {"margin": 0.1, "all methods": {"on_each_member's_sign": {"agree": 2, "disagree": 0}, "on_each_pair's_order": {"agree": 1, "disagree": 0}}, "LAK against r²SCAN": {"on_each_member's_sign": {"agree": 2, "disagree": 0}, "on_each_pair's_order": {"agree": 1, "disagree": 0}, "mean_difference": 0.01, "mean_absolute_difference_as_percent_of_the_mean_size": 0.0, "mean_absolute_difference_in_changes_between_members_as_percent_of_their_mean_size": 0.0}, "PBEsol against r²SCAN": {"on_each_member's_sign": {"agree": 2, "disagree": 0}, "on_each_pair's_order": {"agree": 1, "disagree": 0}, "mean_difference": 0.075, "mean_absolute_difference_as_percent_of_the_mean_size": 0.0, "mean_absolute_difference_in_changes_between_members_as_percent_of_their_mean_size": 4.6}}}, {"quantity": "the change that the defect makes in an atom's Ti 2p binding energy, in eV", "methods_and_checks": ["XPS binding energies by ΔSCF in VASP 6.6.1, with plane waves to 420 eV and PAW potentials, in the meta-GGA r²SCAN, the meta-GGA LAK and the GGA PBEsol, each self-consistent. A binding energy is the total energy with one core electron taken from one atom, less the ground state's, with the atoms held. The valence electrons relax about the hole. The hole is spherical and has no spin, and the other core electrons are frozen, so there are no multiplets, spin–orbit splittings, satellites or widths. The structures were relaxed beforehand in our DFT code's r²SCAN. The runs have the one k-point (¼, ¼, 0), 0.2 eV of Gaussian smearing and no spin. The electron goes to the Fermi level, so the cell stays neutral. The hole's periodic images are removed by this study's own model of a Gaussian charge between grounded plates, with the oxide's calculated optical permittivity. The metal's electrons screen the hole, partly on its own atom, whose gain is counted in the bands within about 1 eV of the Fermi level. Holes are made only in the metal and within about 5.5 Å of it, since in so small a cell a further one and its images can pull the oxide's conduction band down to the Fermi level. The defect has the lowest form that a search found near its site, from starts that were built by rule or proposed by learned potentials. It's named as it was built, and its bonds show what it became. Only a few of the added and near atoms have a hole. Most near ones were picked for a bond to an added atom or for the largest change of their potential in our DFT code, so they aren't typical. The Fermi level sets its charge. Its own images are removed by that model too, with the static permittivity and a charge that is fitted to the far atoms' levels. Each binding energy is calculated as a difference from the same line in a gas, and put on an absolute scale by the measured Ti 2p₃/₂ at 465.4 eV in TiCl₄ (as given in Kahk, Faraday Discuss., 236, 364, 2022). A shift uses no measured value. Against measurements, this study's HSE06 values (r²SCAN's at metals) were off on average by 0.32 eV (28.4%) in 55 shifts of atoms at interfaces or defects (with the right sign in 50 of the 51 of 0.3 eV or more), 0.33 eV (12.1%) in 16 shifts between layers (with the right sign in 16 of the 16 of 0.3 eV or more) and 0.42 eV (42% of a typical shift of 1 eV) in 38 lines counted from another element's or from a metal's Fermi level. Our marks are 25% with nine right signs in ten for each of the first two groups, and 0.5 eV for the third. By those, the first misses. Without GeO₂'s values, whose miss led us to change Ge's PAW file, the first group was 0.29 eV (26.6%) off, and the first misses. 49 more measured values have no calculated one. A measured peak's assignment to a bonding is itself often inferred, and some were measured on another shell, as Ga's and Ge's 3d. As a test of the frozen core, HSE06's shifts between gas molecules were set against all-electron ΔSCF in PySCF: Ti 2p was, in one shift, 0.29 eV (7%) too large. Each value is one atom's, in one small model, and atoms of one bonding differ by a few tenths of an eV in a glass. The core is frozen but for the hole."], "members": [{"member": "O in place of N (built at N52), 4.4 Å into the electrode from the electrode's outer plane at interface 1: Ti63, bonded to the added O, with bonds to five N and one O", "r²SCAN": 0.06, "LAK": 0.06, "PBEsol": 0.06}, {"member": "O in place of N (built at N106), 0.3 Å into the electrode from the electrode's outer plane at interface 1: Ti110, bonded to the added O, with bonds to three N and three O", "r²SCAN": 0.16, "LAK": 0.14, "PBEsol": 0.18}], "agreement": {"margin": 0.1, "all methods": {"on_each_member's_sign": {"agree": 1, "disagree": 0, "too_close_to_tell": 1}, "on_each_pair's_order": {"agree": 0, "disagree": 0, "too_close_to_tell": 1}}, "LAK against r²SCAN": {"on_each_member's_sign": {"agree": 1, "disagree": 0, "too_close_to_tell": 1}, "on_each_pair's_order": {"agree": 0, "disagree": 0, "too_close_to_tell": 1}, "mean_difference": -0.01, "mean_absolute_difference_as_percent_of_the_mean_size": 9.1, "mean_absolute_difference_in_changes_between_members_as_percent_of_their_mean_size": null}, "PBEsol against r²SCAN": {"on_each_member's_sign": {"agree": 1, "disagree": 0, "too_close_to_tell": 1}, "on_each_pair's_order": {"agree": 0, "disagree": 0, "too_close_to_tell": 1}, "mean_difference": 0.01, "mean_absolute_difference_as_percent_of_the_mean_size": 9.1, "mean_absolute_difference_in_changes_between_members_as_percent_of_their_mean_size": null}}}]}